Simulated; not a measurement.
{"formula": "ZrAl2Si", "space_group": "I-4m2", "property": "plasma frequency and Fermi velocity", "method": {"name": "r²SCAN", "program": "The DFT code and BoltzTraP2 26.3.1", "known_error": "In our tests on 28 metals, its plasma frequencies missed the measured ones by 13% in the median and were mostly too high, most of all in the magnets Fe and FeSn, at 1.7 and 2.6 times the measured."}, "notes": ["BoltzTraP2 interpolated the bands from 1881 irreducible k-points. The sums over the Fermi surface are at 300 K, without spin–orbit coupling. The plasma frequency is Drude's, unscreened. All electrons are taken to have one mean free path λ, which isn't calculated. Correlations that make electrons heavier are left out."], "caution": "The crystal's structure or ground state is in some doubt; see the notes after the results.", "values": {"plasma_frequency_eV": 2.73, "rms_fermi_velocity_1e5_m_per_s": 4.71, "resistivity_times_mean_free_path_1e-16_ohm_m2": 34.3, "lowest_plasma_frequency_eV": 2.13, "highest_plasma_frequency_eV": 2.98, "resistivity_times_mean_free_path_along_best_axis_1e-16_ohm_m2": 30.5, "resistivity_times_mean_free_path_along_worst_axis_1e-16_ohm_m2": 45.8}, "structure": {"cell": {"a": 3.897, "c": 8.647}, "sites": [["Zr", "2a", 0, 0, 0], ["Al", "2b", 0, 0, 0.5], ["Al", "2c", 0, 0.5, 0.25], ["Si", "2d", 0, 0.5, 0.75]], "relaxed_in": "r²SCAN", "starting_structure": "a calculated one from the Materials Project"}, "ground_state": {"method": "r²SCAN", "program": "dft", "energy_above_hull_meV_per_atom": 52, "magnetic_order": "none"}, "notes_on_the_results": {"notes": ["The plasma frequency is 2.98 eV in the ab plane and 2.13 along c, with a root mean square of 2.73. On their own k-mesh, these sums have 0.21 states per eV and atom at the Fermi level.", "The resistivity times λ is 30.5 × 10⁻¹⁶ Ω m² in the ab plane and 45.8 along c, with a harmonic mean of 34.3.", "The remaining notes are on the crystal's structure and ground state.", "Another structure of this formula, one from Alexandria in space group I4/mmm, lies 10 meV per atom below the crystal."]}, "run_times": {"this_property": ["r²SCAN single point with band energies, 6 runs (4 atoms, 800 k-points): from 11 s (bands at 114 k-points) to 20 s (bands at 725 k-points) on 4 vCPUs (Intel Xeon), summing to 77 s.", "r²SCAN single point with band energies (4 atoms, 800 k-points, bands at 1,881 k-points): 6 s on 16 vCPUs (AMD EPYC).", "BoltzTraP2, band interpolation and Boltzmann transport, 4 runs (4 atoms, 2 bands): from 5 s (114 irreducible k-points) to 19 s (1,881 irreducible k-points) on 4 vCPUs (AMD EPYC), summing to 36 s.", "Together these used 9.1 vCPU-minutes."]}}